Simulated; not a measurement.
{"formula": "C16H20CuN14", "space_group": "P-1", "property": "Bader charges", "method": {"name": "r²SCAN+rVV10, with Bader's analysis of the density", "program": "our DFT code", "known_error": "In our tests on over 100 crystals, our DFT code's and VASP's mean charges of an element differed by 0.01 e in the median, and by about 0.3 e at most, in perchlorates, where our DFT code's match a calculation with all the electrons."}, "notes": ["Sites are numbered by element in the order of the structure's list, and are given only where an element's atoms differ by 0.05 e or more.", "A Bader charge is not an oxidation state: in a salt it's usually smaller, and in an alloy it also counts how the atoms share the space.", "Our own script averages the atoms' charges, and gives any maximum of the density on a bond between two like atoms of a non-metal or metalloid to those atoms.", "The remaining notes are on the crystal's structure and ground state.", "Without a U, the gap in r²SCAN+rVV10 of a compound with moments on an open d shell can be several times too narrow.", "r²SCAN+rVV10 can choose the wrong magnetic order, or give one to a crystal that really has none."], "caution": "The crystal's structure or ground state is in some doubt; see the notes after the results.", "values": {"mean_charges_e": {"Cu": 1.14, "C": 0.92, "N": -1.34, "H": 0.15}, "charges_of_unlike_sites_e": {"C1": 1.25, "C2": 1.27, "C3": 1.77, "C4": 1.72, "C5": 0.35, "C6": 0.33, "C7": 0.32, "C8": 0.33, "N1": -1.29, "N2": -1.23, "N3": -1.42, "N4": -1.55, "N5": -1.24, "N6": -1.31, "N7": -1.35, "H1": 0.52, "H2": 0.52, "H3": 0.07, "H4": 0.06, "H5": 0.07, "H6": 0.07, "H7": 0.05, "H8": 0.04, "H9": 0.04, "H10": 0.05}, "mean_basin_volumes_Å3": {"Cu": 10.3, "C": 7.3, "N": 15.5, "H": 5.1}}, "structure": {"cell": {"a": 6.364, "b": 8.331, "c": 9.157, "alpha": 68.68, "beta": 80.16, "gamma": 83.18}, "sites": [["Cu", "1a", 0, 0, 0], ["C", "2i", 0.0378, 0.1808, 0.6776], ["C", "2i", 0.1437, 0.9266, 0.2879], ["C", "2i", 0.1545, 0.6976, 0.8315], ["C", "2i", 0.2514, 0.5915, 0.0847], ["C", "2i", 0.2987, 0.3693, 0.5633], ["C", "2i", 0.2982, 0.2868, 0.7446], ["C", "2i", 0.3724, 0.1224, 0.1308], ["C", "2i", 0.413, 0.0723, 0.305], ["N", "2i", 0.1082, 0.3016, 0.5416], ["N", "2i", 0.1391, 0.1558, 0.797], ["N", "2i", 0.1375, 0.7148, 0.7009], ["N", "2i", 0.1542, 0.7003, 0.9709], ["N", "2i", 0.2022, 0.0131, 0.1389], ["N", "2i", 0.2489, 0.9493, 0.3916], ["N", "2i", 0.3286, 0.5063, 0.1974], ["H", "2i", 0.0584, 0.3233, 0.4356], ["H", "2i", 0.2278, 0.8763, 0.5101], ["H", "2i", 0.2486, 0.3818, 0.8023], ["H", "2i", 0.2837, 0.5097, 0.5225], ["H", "2i", 0.319, 0.2586, 0.082], ["H", "2i", 0.3917, 0.1847, 0.3415], ["H", "2i", 0.4404, 0.3305, 0.495], ["H", "2i", 0.4544, 0.2297, 0.7769], ["H", "2i", 0.4272, 0.9889, 0.6768], ["H", "2i", 0.5154, 0.0995, 0.0545]], "relaxed_in": "r²SCAN+rVV10", "starting_structure": "a measured one from the Crystallography Open Database"}, "ground_state": {"method": "r²SCAN+rVV10", "program": "our DFT code", "energy_above_hull_meV_per_atom": 221, "magnetic_order": "ferromagnetic", "kind_of_order_is_decided_in_this_method": false}, "notes_on_the_results": {"notes": ["The remaining notes are on the crystal's structure and ground state.", "Its volume ends 6% smaller than in the measured structure from which it began. The calculation leaves out thermal and zero-point expansion.", "The magnetic order is undecided, since the lowest states are too close to rank with confidence.", "The gap depends on the order: in r²SCAN+rVV10 and on the same k-points, another state, with opposed spins and no net moment, has a gap that is 0.06 eV wider."]}, "run_times": {"this_property": ["Our DFT code, r²SCAN+rVV10 single point with Bader charges (51 atoms, 96 k-points, spin-polarised): 2.0 min on 16 vCPUs (AMD EPYC)."]}}